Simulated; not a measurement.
{"formula": "Rb3Pb2NpSe6", "space_group": "C2/m", "property": "relaxed structure and formation energy", "method": {"name": "r²SCAN+rVV10", "program": "dft", "known_error": "On compounds of Pa to Cm in our tests, with or without rVV10, it missed over 50 measured formation enthalpies by 0.07 to 0.08 eV per atom and 147 volumes by 2.2% on average."}, "notes": ["A learned potential took the relaxation's first steps, and DFT finished it. No distortion of lower symmetry was looked for, except any that an order of spins or orbitals brings, so the crystal may be unstable against one.", "The values with spin–orbit coupling rest on a further run, with no atom moved and the spins started along c. All the others leave it out. With Pa to Cm we haven't tested the coupling's effect on the formation energy against measurement, and it can differ much between functionals and between programs.", "The hull is built from a list of measured and predicted phases of these elements, in the same method. Most of those were relaxed by a learned potential and then loosely by DFT, which in a few left the potential's cell as it was.", "In our tests the cohesive energies of Th to Cm missed by up to 1 eV per atom.", "Without spin–orbit coupling, which lowers free atoms of Tl, Pb, Bi and Po, the cohesive energy is too high.", "The states at the Fermi level are averaged over about 0.1 eV.", "A label such as Rb1 counts that element's sites, in the structure's order.", "The formation energy is relative to bcc Rb, fcc Pb, α-Np and trigonal Se.", "Our list of phases has no other structure of this formula, so none was compared.", "A partly filled 5f shell has several states in r²SCAN, and a calculation can end in one that is up to 0.1 eV per atom above the lowest, with another gap and another ranking of the magnetic orders.", "The moments on neptunium are the spins alone, without the orbital moment, which opposes the spin and is usually as large or larger. The real moments on neptunium, and their order, may be quite different, or they may vanish.", "Neptunium has no stable isotope, so this crystal is radioactive.", "r²SCAN+rVV10 can give a metal moments that are too large, or that the real one lacks, and can choose the wrong order."], "caution": "Some of these results are doubtful; see the notes after them.", "structure": {"cell": {"a": 7.52, "b": 13.012, "c": 8.216, "beta": 107.68}, "sites": [["Rb", "2a", 0, 0, 0], ["Rb", "4g", 0, 0.3246, 0], ["Pb", "4h", 0, 0.1654, 0.5], ["Np", "2d", 0, 0.5, 0.5], ["Se", "4i", 0.2579, 0, 0.7041], ["Se", "8j", 0.2223, 0.3442, 0.7006]], "relaxed_in": "r²SCAN+rVV10", "before_relaxation": {"source": "a calculated one from the Alexandria database", "space_group": "C2/m", "cell": {"a": 7.667, "b": 13.259, "c": 8.272, "beta": 107.99}, "sites": [["Rb", "2a", 0, 0, 0], ["Rb", "4g", 0, 0.3247, 0], ["Pb", "4h", 0, 0.1655, 0.5], ["Np", "2d", 0, 0.5, 0.5], ["Se", "4i", 0.2659, 0, 0.7003], ["Se", "8j", 0.2173, 0.3484, 0.6981]]}}, "values": {"formation_energy_eV_per_atom": -1.214, "energy_above_hull_meV_per_atom": 0, "cohesive_energy_eV_per_atom": 3.7, "band_gap_eV": 0.0, "states_at_fermi_level_per_eV_per_atom": 0.31, "unenhanced_sommerfeld_coefficient_mJ_per_K2_per_mol_of_atoms": 0.72, "density_g_per_cm3": 5.99, "volume_Å3_per_atom": 31.92, "magnetic_order": "ferromagnetic", "kind_of_order_is_decided_in_this_method": false, "net_moment_μB_per_formula_unit": 2.18, "formation_energy_with_spin_orbit_eV_per_atom": -1.177, "band_gap_with_spin_orbit_eV": 0.0, "states_at_fermi_level_with_spin_orbit_per_eV_per_atom": 0.36, "dimensions_of_bonding": 3, "is_polar": false, "nearest_neighbours_Å": {"Np–Se": 2.82, "Pb–Se": 3.03, "Rb–Se": 3.38}, "neighbours": {"Rb1": "6 Se (4 at 3.38 and 2 at 3.54 Å) [RbSe₆ octahedron, angles 74 to 106°]", "Rb2": "6 Se (2 at 3.38, 2 at 3.43 and 2 at 3.48 Å) [RbSe₆ octahedron, angles 73 to 104°]", "Pb": "6 Se (2 at 3.03 and 4 at 3.04 Å) [PbSe₆ octahedron, angles 80 to 96°]", "Np": "6 Se at 2.82 Å [NpSe₆ octahedron]", "Se1": "1 Np at 2.82 Å, 2 Pb at 3.04 Å and 3 Rb (2 at 3.43 and 1 at 3.54 Å)", "Se2": "1 Np at 2.82 Å, 2 Pb at 3.03 and 3.04 Å and 3 Rb (2 at 3.38 and 1 at 3.48 Å)"}, "lowest_mixture_of_other_formulas": [{"formula": "Rb2NpSe3", "space_group": "C2/m", "share_of_atoms": 0.5, "formation_energy_eV_per_atom": -1.604, "structure_is_from": "Alexandria"}, {"formula": "PbSe", "space_group": "Fm-3m", "share_of_atoms": 0.333, "formation_energy_eV_per_atom": -0.669, "structure_is_from": "the Materials Project"}, {"formula": "Rb2Se2", "space_group": "Pbam", "share_of_atoms": 0.167, "formation_energy_eV_per_atom": -1.117, "structure_is_by_analogy": true}], "energy_above_that_mixture_meV_per_atom": -3}, "notes_on_the_results": {"notes": ["Through its 6 Se, Pb shares edges with 3 Pb and 3 Np. Through its 6 Se, Np shares edges with 6 Pb. That count leaves out Rb.", "The magnetic order is undecided, since the lowest states are too close to rank with confidence.", "Its Fermi level lies about 0.5 eV below a gap of about 0.6 eV, with 1 hole between them for every 12 atoms. r²SCAN puts the filled 5f levels of neptunium too high and the empty ones too low, which can close a gap, and then makes its magnetic order unreliable."]}, "run_times": {"relaxation_and_ground_state": ["The learned potential PET-OMat, first guess at the structure, which DFT may not use (12 atoms): 9 s on 4 vCPUs (AMD EPYC).", "r²SCAN+rVV10 single point (12 atoms, 3×3×3 k-mesh, spin-polarised): 3.5 min on 4 vCPUs (Intel Xeon).", "r²SCAN+rVV10 single point, 16 runs: from 24 s (12 atoms, 100 k-points, light settings) to 13 min (24 atoms, 72 k-points, spin-polarised) on 16 vCPUs, summing to 33 min.", "r²SCAN+rVV10 single point, 3 runs (spin-polarised): from 15 min (12 atoms, 280 k-points) to 27 min (24 atoms, 72 k-points) on 32 vCPUs (Intel Xeon), summing to 63 min.", "r²SCAN+rVV10 relaxation, 5 runs (spin-polarised): from 1.7 min (12 atoms, 63 k-points, 6 steps) to 58 min (48 atoms, 16 k-points, 7 steps) on 16 vCPUs, summing to 2.3 h.", "r²SCAN+rVV10 relaxation (24 atoms, 32 k-points, spin-polarised, 6 steps): 25 min on 32 vCPUs (Intel Xeon).", "r²SCAN+rVV10 relaxation, with its SCF unconverged (24 atoms, 32 k-points, spin-polarised, 7 steps): 28 min on 16 vCPUs (Intel Xeon).", "r²SCAN+rVV10 single point, with its SCF unconverged, 2 runs (spin-polarised): 4.5 min (12 atoms, 280 k-points) and 6.8 min (24 atoms, 72 k-points) on 16 vCPUs (AMD EPYC).", "r²SCAN+rVV10 single point with band energies, with its SCF unconverged, 2 runs (12 atoms, 280 k-points, spin-polarised): 15 min (bands at 33 k-points) and 16 min (bands at 364 k-points) on 16 vCPUs (Intel Xeon).", "r²SCAN+rVV10 single point with band energies, 2 runs (12 atoms, 280 k-points, spin-polarised): 2.1 min (bands at 33 k-points) and 7.3 min (bands at 364 k-points) on 16 vCPUs.", "r²SCAN+rVV10 single point with density of states (12 atoms, 4×4×4 k-mesh, 8×8×8 k-mesh for the density of states, spin-polarised): 12 min on 16 vCPUs (Intel Xeon).", "r²SCAN+rVV10+SOC single point with density of states (12 atoms, 4×4×4 k-mesh, 8×8×8 k-mesh for the density of states): 32 min on 16 vCPUs (AMD EPYC).", "Together these used 126 vCPU-hours."]}}